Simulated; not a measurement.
{"step": "SiH3CH3* → SiH2CH3* + H*", "covered_by": "Si*, 12 in the cell, or 8.8 a nm²", "face": "C54-TiSi₂(111)", "about": "Part of a network of reactions for the thermal atomic layer deposition of TiSi2 on itself. The slab was cut from the crystal at rev-vdW-DF2's lattice (a = 4.805, b = 8.267, c = 8.541 Å), and is 6.9 Å thick, with its lowest 42% of atoms held and Si outermost. In rev-vdW-DF2 it had the lowest surface energy of 26 endings of 9 low-index faces that aren't polar, each in its smallest cell, at chemical potentials midway between those of the film's equilibria with its two neighbouring solids. In rev-vdW-DF2's tests of this slab with Cl, CO and an adatom, a finer k-mesh than the energies' moved an energy of adsorption by up to 0.01 eV (1.1%), a wider cell (where the site was the same) by 0.006 eV (0.5%), and more held layers by 0.04 eV (3.5%), where the percentages are of those energies' mean size. The film is taken to be this form of the crystal, though it may grow in another, or be amorphous.", "method": "Plane-wave PAW DFT in our DFT code. rev-vdW-DF2 made the structures and vibrations, from starts that learned potentials proposed, and r²SCAN+rVV10, optB88-vdW and RPBE are single points on those structures. optB88-vdW is close kin to rev-vdW-DF2, so their agreement shows little. RPBE has no dispersion, so it binds large fragments too weakly, to the slab and to each other. A star marks what is adsorbed. Energies are electronic, with no zero-point energy unless they say so. PET-MAD ran with D3 dispersion. The slab is Ti24Si48, with its lowest 30 atoms held, in a cell of 1.36 nm² by 25 Å, with a dipole correction. Its k-mesh is 2×2 shifted for structures and 3×3 for energies, which are extrapolated from a Gaussian smearing of 0.2 eV. Each energy had a search for lower electronic states. rev-vdW-DF2's also tested for a magnet, and the other methods have spin only where it found one. In a bond or a structure the slab's atoms are marked (s) and the layer's (l), and z is from the slab's highest atom under the layer alone. Atoms count as bonded within 1.22 times the sum of their covalent radii plus 0.1 Å, and hollows of different stacking aren't told apart. Wavenumbers are with the slab held still, so by the reduced mass the stretch of a bond to one of its atoms is too low, by up to about half where that atom is much the lighter. The layer is held still too, so the stretch of a heavy atom's bond to one of its light atoms can be several times too low. The layer serves as the surface. Its atoms stay near their places in the lowest arrangement found in which all touch the slab, and none of the slab's moves by over about 1.8 Å. Each energy is taken against that layer alone. Whatever the equation names is added to the whole layer. Whether such a layer would form, or last at a process's temperature, isn't tested here. Each reactant and product is at its lowest found, in a cell of its own with the whole layer. But SiH3CH3* was sought by landing the free molecule, so a lower form may lie behind a barrier. A path may pass through such a form, and the values still count from the given one.", "the_layer_alone_in_rev-vdW-DF2": {"copies_by_their_bonds": {"Si to 4 Si and 2 Ti": 6, "Si to 2 Si and 1 Ti": 6}, "contacts_of_bonding_length_between_copies": {"Si–Si": 12}, "it_rebuilds_the_face": "It moves atoms of the slab by up to about 1.2 Å."}, "search": "The learned potential PET-MAD began 18 scans and 40 guesses with the bonds half made, and refined the lowest. DFT tried 3 of its lowest paths, and a lower one may exist. Moves between sites are taken to be faster than the step.", "known_errors": ["Against 15 barriers of small molecules on Ru, Rh, Ir and NiAl, derived from measurements (three are those of functionals that match molecular beams, one of them RPBE), the mean absolute error was 0.41 eV (46% of the mean size) in rev-vdW-DF2, 0.50 (55%) in r²SCAN+rVV10, 0.35 (39%) in optB88-vdW and 0.16 (18%) in RPBE. On average rev-vdW-DF2 put the 7 from the gas 0.56 eV (77%) too low, the 5 splittings on the surface 0.29 eV (31%) too low and the 3 recombinations 0.28 eV (22%) too high. In rev-vdW-DF2, 29 differences between them of over 0.2 eV (0.87 on average) were 58% off, and 86% had the right sign. So rev-vdW-DF2 missed our pass mark (0.2 eV and 25%, with differences under 50% off and 85% right in sign). RPBE met it. Trends between faces are barely tested. No measured case had a halogen, a precursor or a large ligand, or was on Mo or a silicide.", "That check is of clean faces. Among spectators only two values were checked, water's binding among O on Ru and CO's barrier to burning among O on Rh (with 0.44 of a layer, against the measured 0.5), and the mean absolute error was 0.18 eV (20% of the mean size) in rev-vdW-DF2, 0.33 (37%) in r²SCAN+rVV10, 0.18 (21%) in optB88-vdW and 0.27 (30%) in RPBE. These are too few for a pass.", "A lower arrangement may exist. A fragment that is no step's reactant has seldom had such a start.", "Of 161 random states and tops on covered faces, a search twice as long from another seed found one lower by over 0.1 eV for 29 (18%), by 1.12 eV at most, and only a higher one for 25. It found one for 1 of the 2 that had none.", "In 14 random cases with no spin in the narrower cells, VASP's r²SCAN+rVV10 gave the saddles' heights over their two ends within 0.008 eV of this program's on average (1.0% of their mean size), and 0.04 eV at worst."], "outcome": "The top is a saddle that was converged on DFT's forces, with a negative curvature along its mode. DFT relaxations from its two sides gave the structures before and after it. Those could stop at 0.05 eV/Å, so either may be a shelf and no true minimum.", "top_above_the_reactants_eV": {"covered": {"rev-vdW-DF2": 0.9, "r²SCAN+rVV10": 0.83, "optB88-vdW": 1.0, "RPBE": 0.98, "range": "0.17 eV, 18% of their mean size (0.17 eV without RPBE)"}}, "top_above_the_free_molecule_eV": {"covered": {"rev-vdW-DF2": 0.59, "r²SCAN+rVV10": 0.55, "optB88-vdW": 0.62, "RPBE": 1.15, "range": "0.60 eV, 82% of their mean size (0.07 eV without RPBE)", "signs": "agree"}}, "top_above_the_products_eV": {"covered": {"rev-vdW-DF2": 1.5, "r²SCAN+rVV10": 1.62, "optB88-vdW": 1.52, "RPBE": 1.51, "range": "0.12 eV, 8% of their mean size (0.12 eV without RPBE)"}}, "reaction_energy_eV": {"covered": {"rev-vdW-DF2": -0.61, "r²SCAN+rVV10": -0.79, "optB88-vdW": -0.53, "RPBE": -0.54, "range": "0.26 eV, 42% of their mean size (0.26 eV without RPBE)", "signs": "agree"}, "clean": {"rev-vdW-DF2": -0.37, "r²SCAN+rVV10": -0.41, "optB88-vdW": -0.31, "RPBE": -0.3}}, "rates": {"about": "By transition-state theory, at kT/h over the highest in free energy of the top and the two sides, with no tunnelling, diffusion or count of equivalent paths. Where two fragments meet, a constant is per site, and is to be multiplied by both coverages. The adsorbate's atoms vibrate harmonically on a rigid slab, with imaginary modes and those under 50 cm⁻¹ raised to that, which understates the entropy of what is loosely bound. They leave out the layer's own vibrations and the entropy of its arrangements.", "°C": [200, 300, 400], "forward": {"rev-vdW-DF2_zero_point_change_to_the_top_eV": -0.05, "rev-vdW-DF2_prefactor_over_the_top_at_300_°C_per_s": "4.1e+11", "log10_rate_constant_per_s": {"rev-vdW-DF2": [2.6, 4.2, 5.3], "r²SCAN+rVV10": [3.3, 4.8, 5.8], "optB88-vdW": [1.6, 3.3, 4.6], "RPBE": [1.8, 3.5, 4.7], "range": [1.7, 1.5, 1.2], "range_without_RPBE": [1.7, 1.5, 1.2]}}, "backward": {"rev-vdW-DF2_zero_point_change_to_the_top_eV": -0.04, "rev-vdW-DF2_prefactor_over_the_top_at_300_°C_per_s": "5.2e+12", "log10_rate_constant_per_s": {"rev-vdW-DF2": [-2.9, -0.1, 1.8], "r²SCAN+rVV10": [-4.1, -1.2, 0.9], "optB88-vdW": [-3.1, -0.3, 1.6], "RPBE": [-3.0, -0.2, 1.7], "range": [1.2, 1.1, 0.9], "range_without_RPBE": [1.2, 1.1, 0.9]}}, "from_the_gas": {"about": "Of an ideal gas that is trapped at every collision, and then either leaves or takes this step, on 15 sites a nm².", "collisions_per_site_and_s_at_10_Pa": [12000.0, 11000.0, 10000.0], "log10_chance_per_collision": {"rev-vdW-DF2": [-9.3, -8.1, -7.3], "r²SCAN+rVV10": [-8.8, -7.7, -6.9], "optB88-vdW": [-9.7, -8.4, -7.5], "RPBE": [-15.3, -13.0, -11.4], "range": [6.5, 5.3, 4.5], "range_without_RPBE": [0.9, 0.7, 0.6]}}}, "in_rev-vdW-DF2": {"apart": {"SiH3CH3*": "no bond to the slab", "SiH2CH3*": "Si to 1 Si", "H*": "H to 1 Si"}, "along_the_path": {"before": {"eV_against_the_top_on_the_structures_mesh": -0.86, "parting_Si5–H8_Å": 1.5, "bonded": "no bond to the slab"}, "top": {"eV_against_the_top_on_the_structures_mesh": 0.0, "parting_Si5–H8_Å": 1.76, "bonded": "Si to 1 Si; H to 1 Si"}, "after": {"eV_against_the_top_on_the_structures_mesh": -0.91, "parting_Si5–H8_Å": 3.13, "bonded": "Si to 1 Si; H to 1 Si"}}, "at_the_top": {"bonds_to_the_slab_Å": {"Si5–Si(l)": [2.52], "H8–Si(l)": [1.63]}, "own_bonds_Å": {"C1–H2": 1.1, "C1–H3": 1.1, "C1–H4": 1.1, "C1–Si5": 1.87, "Si5–H6": 1.49, "Si5–H7": 1.5, "Si5–H8": 1.76}, "bader_charge_e": -0.15, "bader_charges_e": {"C1": -0.74, "H2": 0.03, "H3": 0.03, "H4": 0.04, "Si5": 2.47, "H6": -0.64, "H7": -0.62, "H8": -0.73}, "work_function_eV": {"the_layer_alone": 5.03, "with_it": 4.36}, "wavenumbers_cm-1": "222i 35 37 81 131 175 321 504 539 674 713 810 817 847 908 1241 1394 1404 1454 2088 2159 2945 3018 3036", "structure_Å": "C1 0.00 0.00 4.25; H2 -0.43 0.45 5.16; H3 0.76 -0.73 4.55; H4 -0.80 -0.52 3.72; Si5 0.73 1.36 3.20; H6 1.86 2.09 3.83; H7 -0.32 2.33 2.74; H8 1.87 0.29 2.38; Si(l) 1.39 0.65 0.86"}}, "notes": ["SiH3CH3* is bound differently on the clean face (Si to 1 Ti; H to 1 Ti), so the two faces' values are of unlike states.", "SiH3CH3* is taken as it lands from the gas, with no full bond from its Si to the slab. A form with one may be much lower, and may be the one in which it lands on another face.", "The clean face's top is no saddle.", "In RPBE the reactant lies above the free molecule at this structure, so barriers and rates from that state mean little there."], "run_times": ["a search for a fragment's layers with the learned potential PET-MAD (102 atoms): 2,171 s on 16 vCPUs (AMD EPYC).", "anneals by molecular dynamics, and relaxations with a learned potential, and not DFT (84 atoms): 143 s on one shared H100.", "relaxations with a learned potential, and not DFT (84 atoms): 1 s on one shared H100.", "rev-vdW-DF2 relaxation of a slab in our DFT code, 3 runs (84 atoms): 62 to 81 s each on 16 vCPUs (AMD EPYC).", "rev-vdW-DF2 single point on a slab in our DFT code, with a search for lower electronic states, 4 runs (84 to 92 atoms): 19 to 446 s each on 16 vCPUs (AMD EPYC).", "a search for a fragment's poses with the learned potential PET-MAD (92 atoms): 186 s on 16 vCPUs (AMD EPYC).", "a search for a step's saddles with the learned potential PET-MAD (92 atoms): 1,477 s on 16 vCPUs (AMD EPYC).", "rev-vdW-DF2 search for a saddle and its ends in our DFT code, with the learned potential PET-MAD choosing the steps (92 atoms): 1,206 s on 16 vCPUs (Intel Xeon).", "r²SCAN+rVV10 single point on a slab in our DFT code, with a search for lower electronic states, 2 runs (84 to 92 atoms): 125 to 279 s each on 16 vCPUs (AMD EPYC, Intel Xeon).", "optB88-vdW single point on a slab in our DFT code, with a search for lower electronic states, 2 runs (84 to 92 atoms): 63 to 71 s each on 16 vCPUs (AMD EPYC, Intel Xeon).", "RPBE single point on a slab in our DFT code, with a search for lower electronic states, 2 runs (84 to 92 atoms): 35 to 77 s each on 16 vCPUs (AMD EPYC, Intel Xeon).", "rev-vdW-DF2 force constants of an adsorbate by finite differences in our DFT code, 2 runs (92 atoms): 284 to 437 s each on 16 vCPUs (AMD EPYC)."]}